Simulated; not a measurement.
{"formula": "SnS", "space_group": "P6_3mc", "property": "relaxed structure and formation energy", "method": {"name": "r²SCAN+rVV10", "program": "dft", "known_error": "On layered crystals in our tests, it missed measured formation enthalpies by 0.08 eV per atom and volumes by 1.9% on average. Its competing phases and elements may have used any of our builds. Put on one zero, their energies agreed within 0.13 meV per atom in nine of ten, but about one magnetic run in fifty ended in another state."}, "notes": ["The values with spin–orbit coupling rest on a further run, with no atom moved. All the others leave it out.", "The hull is built from a list of measured and predicted phases of these elements, in the same method. Most of those were relaxed by a learned potential and then loosely by DFT, which in a few left the potential's cell as it was.", "The formation energy is relative to grey Sn and orthorhombic S₈."], "caution": "Some of these results are doubtful; see the notes after them.", "structure": {"cell": {"a": 3.797, "c": 8.699}, "sites": [["Sn", "2a", 0, 0, 0], ["S", "2b", "1/3", "2/3", 0.1675]], "relaxed_in": "r²SCAN+rVV10", "before_relaxation": {"source": "a calculated one from the Alexandria database", "space_group": "P6_3mc", "cell": {"a": 3.93, "c": 8.156}, "sites": [["Sn", "2a", 0, 0, 0], ["S", "2b", "1/3", "2/3", 0.179]]}}, "values": {"formation_energy_eV_per_atom": -0.414, "energy_above_hull_meV_per_atom": 108, "cohesive_energy_eV_per_atom": 3.69, "band_gap_eV": 0.0, "states_at_fermi_level_per_eV_per_atom": 0.02, "unenhanced_sommerfeld_coefficient_mJ_per_K2_per_mol_of_atoms": 0.06, "density_g_per_cm3": 4.61, "volume_Å3_per_atom": 27.15, "magnetic_order": "none", "formation_energy_with_spin_orbit_eV_per_atom": -0.405, "band_gap_with_spin_orbit_eV": 0.0, "states_at_fermi_level_with_spin_orbit_per_eV_per_atom": 0.02, "dimensions_of_bonding": 2, "is_polar": true, "nearest_neighbours_Å": {"Sn–S": 2.63}, "neighbours": {"Sn": "3 S at 2.63 Å [SnS₃ trigonal pyramid]", "S": "3 Sn at 2.63 Å"}, "shortest_distances_of_other_pairs_Å": {"Sn–Sn": 3.8}, "lowest_mixture_of_other_formulas": [{"formula": "Sn2S3", "space_group": "Pnma", "share_of_atoms": 0.833, "formation_energy_eV_per_atom": -0.523, "structure_is_from": "the Materials Project"}, {"formula": "Sn", "share_of_atoms": 0.167}], "energy_above_that_mixture_meV_per_atom": 21}, "measured": ["Measured on SnS (orthorhombic, Pnma): band gap 1.08 eV.", "Measured on SnS (herzenbergite, Pnma): band gap 1.1 eV (indirect).", "Measured on SnS (orthorhombic, Pnma): band gap 1.1 eV (approximate).", "Measured on SnS (Pnma): cohesive energy 682 kJ/mol, or 3.53 eV per atom (heats of formation).", "Measured on SnS (Pnma): cohesive energy 682 kJ/mol (heats of formation).", "Measured on SnS (orthorhombic, Pnma): density 5.08 g/cm³.", "Measured on SnS (Pnma): density 5.08 g/cm³ (288 to 298 K).", "Measured on SnS (Pnma): formation enthalpy -100 kJ/mol (298 K).", "Measured on SnS (Pnma): volume 24.19 Å³/atom (diffraction).", "Measured on SnS (Pnma): volume 24.31 Å³/atom (diffraction)."], "notes_on_the_results": {"notes": ["DFT reaches this structure both by itself and after a learned potential has taken the relaxation's first steps. No distortion of lower symmetry was looked for, except any that an order of spins or orbitals brings, so the crystal may be unstable against one.", "The states at the Fermi level are averaged over about 0.1 eV. Its bands overlap so little that this average may be what gives it most of them, so they and the Sommerfeld coefficient are only rough.", "Through its 3 S, Sn shares corners with 6 Sn (Sn–S–Sn 92°).", "The strongest bonds, judged by their lengths, form layers, and the shortest contact between those is Sn–S at 3.63 Å.", "The crystal lies 108 meV per atom above another structure of this formula, a measured one (COD 8104281) in space group Pnma. That structure has a formation energy of −0.522 eV per atom and 24.6 Å³ per atom, and is listed with 8 atoms in its primitive cell. On its own mesh of k-points, that structure's gap is 1.1 eV in r²SCAN+rVV10.", "No moments survive from a start with parallel spins.", "Any gap is under 0.05 eV, as the valence and conduction bands touch or nearly do. They are at most 0.03 eV apart.", "With spin–orbit coupling any gap is at most 0.02 eV.", "Its bands, in r²SCAN+rVV10, touch or overlap only slightly, and that functional can close a real gap."]}, "run_times": {"relaxation_and_ground_state": ["The learned potential PET-MAD, first guess at the structure, which DFT may not use (4 atoms): 12 s on 4 vCPUs (Intel Xeon).", "r²SCAN+rVV10 single point, 4 runs (4 atoms): from 7 s (324 k-points, light settings) to 10 s (324 k-points, spin-polarised, light settings) on 4 vCPUs (AMD EPYC), summing to 33 s.", "r²SCAN+rVV10 relaxation, 5 runs (4 atoms): from 10 s (108 k-points, 6 steps) to 15 s (500 k-points, 6 steps) on 4 vCPUs (AMD EPYC), summing to 63 s.", "r²SCAN+rVV10 relaxation (4 atoms, 2,400 k-points, 6 steps): 15 s on 16 vCPUs (AMD EPYC).", "r²SCAN+rVV10 single point with band energies, 3 runs (4 atoms, 605 k-points): from 8 s (bands at 25 k-points) to 14 s (bands at 186 k-points) on 4 vCPUs (AMD EPYC), summing to 30 s.", "r²SCAN+rVV10 single point with band energies (4 atoms, 605 k-points, bands at 538 k-points): 10 s on 16 vCPUs (AMD EPYC).", "r²SCAN+rVV10 single point with density of states (4 atoms, 1,575 k-points): 21 s on 4 vCPUs (AMD EPYC).", "r²SCAN+rVV10+SOC single point with density of states (4 atoms, 1,575 k-points): 23 s on 16 vCPUs (AMD EPYC).", "r²SCAN+rVV10+SOC single point with band energies (4 atoms, 1,575 k-points, bands at 12 k-points): 8 s on 16 vCPUs (AMD EPYC).", "Together these used 26 vCPU-minutes."]}}